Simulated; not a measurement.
{"formula": "LaO2", "space_group": "P-1", "property": "a calculation that gave no result", "of": {"calculation": "magnetocrystalline anisotropy", "settings": {"functional": "r2SCAN", "self-consistent": false}}, "method": {"name": "magnetocrystalline anisotropy, for the crystal as relaxed in r²SCAN", "program": "dft"}, "notes": ["The remaining notes are on the crystal's structure and ground state.", "Where the moments lie on non-metals, the gap in r²SCAN can be far narrower than a hybrid functional's.", "r²SCAN can choose the wrong magnetic order, or give one to a crystal that really has none."], "caution": "The crystal's structure or ground state is in some doubt; see the notes after the results.", "structure": {"cell": {"a": 3.952, "b": 6.009, "c": 7.028, "alpha": 67.08, "beta": 74.56, "gamma": 88.49}, "sites": [["La", "1a", 0, 0, 0], ["La", "2i", 0.3592, 0.4173, 0.2987], ["O", "2i", 0.1306, 0.96, 0.5447], ["O", "2i", 0.159, 0.3787, 0.6793], ["O", "2i", 0.4868, 0.2302, 0.0439]], "relaxed_in": "r²SCAN", "starting_structure": "a calculated one from the Alexandria database"}, "ground_state": {"method": "r²SCAN", "program": "dft", "energy_above_hull_meV_per_atom": 70, "magnetic_order": "ferromagnetic", "kind_of_order_is_decided_in_this_method": false}, "notes_on_the_results": {"notes": ["The anisotropy is not settled, since second variation couldn't be solved, and self-consistent runs alone aren't made for an order of so low a symmetry. The finest k-mesh has 112 points, with a smearing of 0.05 eV.", "The remaining notes are on the crystal's structure and ground state.", "The crystal lies 70 meV per atom above another structure of this formula, one built by analogy with a form of NdO₂, in space group C2/m.", "The magnetic order is undecided, since the lowest states are too close to rank with confidence.", "The gap depends on the order: in r²SCAN and on the same k-points, another state, with opposed spins and no net moment, has a gap that is 0.08 eV wider."]}, "run_times": {"this_calculation": ["r²SCAN single point with force-theorem magnetic anisotropy, stopped by an error (9 atoms, 112 k-points, spin-polarised): 22 s on 16 vCPUs (AMD EPYC).", "r²SCAN single point (9 atoms, 112 k-points, spin-polarised): 23 s on 4 vCPUs (AMD EPYC).", "pymatgen, Ewald sums of magnetic dipoles: 1 s on 4 vCPUs (AMD EPYC).", "Together these used 7.5 vCPU-minutes."]}}